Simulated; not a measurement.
{"formula": "RbC3O3", "space_group": "C2/m", "property": "band gap under pressure", "method": {"name": "r²SCAN, from cells of slightly less and more volume with the shape and atoms relaxed, at 0 K", "program": "dft", "known_error": "In our tests of r²SCAN on nine mostly stiff crystals without moments, the gap's dE/d ln V was on average 1.0 eV from the measured one and its dE/dP 7 meV per GPa, though a soft crystal's error per GPa can be many times that."}, "notes": ["The remaining notes are on the crystal's structure and ground state.", "The gap in r²SCAN is typically 20 to 30% too narrow, by our tests."], "values": {"gap_slope_with_pressure_meV_per_GPa": -101, "gap_slope_with_log_volume_eV": 1.99, "least_direct_gap_slope_with_log_volume_eV": 2.02, "hydrostatic_bulk_modulus_GPa": 19.8}, "structure": {"cell": {"a": 12.476, "b": 8.4, "c": 3.765, "beta": 97.91}, "sites": [["Rb", "4i", 0.1621, 0, 0.5859], ["C", "4g", 0, 0.3232, 0], ["C", "8j", 0.0891, 0.4119, 0.8689], ["O", "4g", 0, 0.1754, 0], ["O", "8j", 0.1643, 0.3395, 0.7573]], "relaxed_in": "r²SCAN", "starting_structure": "a measured one from the Crystallography Open Database"}, "ground_state": {"method": "r²SCAN", "program": "dft", "energy_above_hull_meV_per_atom": 264, "band_gap_eV": 1.15, "magnetic_order": "none"}, "notes_on_the_results": {"notes": ["With 2% less and more volume (steps of 0.02 in ln V), and the shape and atoms relaxed, the pressure changes by +0.43 and −0.36 GPa, which is a bulk modulus of 19.8 GPa. Each 1% of volume changes a by 0.18%, b by 0.11% and c by 0.65%, and the angles too.", "The r²SCAN gap changes by −41 meV when squeezed and by +39 meV when stretched, so dE/d ln V is 1.99 eV and dE/dP is −100.6 meV per GPa.", "The least direct gap changes by −42 meV when squeezed and by +39 meV when stretched, so its dE/d ln V is 2.02 eV and its dE/dP is −101.8 meV per GPa."]}, "run_times": {"this_property": ["r²SCAN relaxation in a fixed cell, 7 runs (14 atoms, 210 k-points): from 9 s (2 steps) to 17 s (6 steps) on 16 vCPUs (AMD EPYC), summing to 89 s.", "r²SCAN single point with band energies, 3 runs (14 atoms, 45 k-points): from 10 s (bands at 36 k-points) to 12 s (bands at 54 k-points) on 4 vCPUs (AMD EPYC), summing to 32 s.", "Together these used 26 vCPU-minutes."]}}